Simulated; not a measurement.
{"material": "amorphous SiO₂/largely crystalline HfO₂ with an oxide layer of 50% B and 50% Ba, at 10.9×10¹⁴ cations/cm²", "family": "thinner and thicker dipole layers between amorphous silica and largely crystalline hafnia", "design": {"dopant": "B", "codopant": "Ba", "share": 50, "cations": 12}, "added_cations_1e14_per_cm2": {"B": 5.44, "Ba": 5.44}, "method": "Learned potentials made this structure. NEP89 quenched the two films, and PET-MAD relaxed them, and then, with every mass set to 25 u, melted the middle of the stack at 5000 K, held it at 3200 K for 4.5 ps, cooled it to 1400 K in 9 ps and then to 100 K, and relaxed it. r²SCAN at 500 eV (PAW, Γ point, dipole correction) then relaxed it for up to 12 steps, towards 0.12 eV/Å. Atoms tagged 0 stayed where the potentials put them, and those tagged 2 moved as one body. The undoped stacks' and crystalline oxides' values were calculated beforehand in the DFT code, with the same PAW files. A threshold shift is the vacuum step of a blank, which is the same stack with a layer of HfO₂, less this stack's. The blank's layer has as many cations as this one. What HSE06 adds to the blank is taken from a blank with eight. No cell was tested for whether bonds still join the silica to the hafnia.", "check_against_measurements": "At this dose the method failed its check. With La, Al and Y, mean shifts from the blank were 0.37 V off, where predicting no shift gives 0.29, though the three came out in the measured order. From the stack with no layer, which wasn't the check's zero, they were 0.20 V off. The measured values were interpolated or scaled from other doses, and the other elements and quantities are unchecked at this one. No measured shift was compared for B. No measured shift was compared for Ba.", "limits": "There is no silicon channel, gate metal or fixed charge, and the layer was put at the interface by hand. The potentials have no explicit long-range electrostatics. PET-MAD's energies favour large dipoles more than r²SCAN's do, so it probably exaggerates differences between layers. The slab's free faces can set its gap. The melt's height is fixed by an assumed volume for each oxide, which the added thickness mostly repeats.", "note": "This is one small glass. Its step scatters from glass to glass by 0.6 to 1.2 V, depending on the layer, so only the mean of many is a prediction. A state's shares are as the DFT code divides it among the atoms, and another division would give other shares.", "zero_of_the_shifts": "The blank only adds HfO₂ to HfO₂, which should shift nothing, yet its vacuum step lies 0.41 ± 0.05 V from that of the stack with no layer, for an unknown cause. So the zero of these shifts is unsure by about that much, and those from the blank were mostly more negative than the measured ones.", "threshold_shift_of_all_cells_V": {"mean": -1.171, "standard_error": 0.091, "cells": 126, "mean_from_the_stack_with_no_layer": -0.758}, "r2SCAN": {"vacuum_step_hafnia_less_silica_eV": -1.407, "slab_gap_eV": 4.058, "highest_filled_state_shares": {"Si": 0.01, "O": 0.92, "Hf": 0.01, "B": 0.02, "Ba": 0.03}, "lowest_empty_state_shares": {"Si": 0.0, "O": 0.4, "Hf": 0.6, "B": 0.0, "Ba": 0.0}, "threshold_shift_V": -0.177, "largest_force_left_eV_per_angstrom": 0.478, "dopants": {"B": {"effective_coordination_number": 2.95, "oxygen_bond_angstrom": 1.373, "share_of_its_oxygens_on_Si": 0.35, "share_of_its_oxygens_on_Hf": 0.41}, "Ba": {"effective_coordination_number": 5.51, "oxygen_bond_angstrom": 2.7, "share_of_its_oxygens_on_Si": 0.46, "share_of_its_oxygens_on_Hf": 0.42}}, "Si_O_Si_bridges": 42, "oxygens_on_one_Si": 12, "O_O_bonds": 0}, "structure_from_the_learned_potentials": {"cell_angstrom": [10.5, 10.5, 30.0], "elements": "Si Si O O O O O Si O O Si O O O Si O O O Si O O Si Si O O O O Si O O O O Si O Si O Si O Si O O O O O Si O Si Si Si O O Si Si O O O O O O Si O O O O O Si O Si Si O Si O O O O Hf O Hf Hf Hf O O O O O O Hf Hf Hf O O O Hf Hf Hf O O O O O Hf O O O O Hf Hf O O Hf O Hf O O O Hf Hf O O O Hf Hf O O Hf O Hf Hf O Hf O Hf O O O O O O O O O O O O O B O O Ba O Ba O Ba O Ba B O O B O B Ba O O O B O Ba B O O", "tags": "000111010100000011001001000110110001111011011111100000000101101100010110222122122112112112122112112122221111222212121212121111222122111111112222111111111111111111111111111", "positions_angstrom": [[7.484, 8.54, 6.001], [7.099, 0.85, 5.99], [1.597, 6.34, 5.659], [6.53, 9.662, 14.195], [6.297, 4.801, 12.222], [8.327, 9.709, 12.312], [4.735, 9.194, 8.668], [1.653, 7.936, 11.026], [6.748, 2.186, 5.123], [10.211, 0.814, 11.417], [2.865, 2.581, 6.126], [6.34, 3.605, 7.234], [8.898, 7.745, 6.048], [1.711, 3.65, 5.689], [1.023, 4.974, 6.3], [5.766, 0.5, 6.889], [0.596, 3.439, 11.612], [4.871, 0.54, 15.338], [5.43, 6.338, 5.765], [4.28, 2.982, 5.486], [5.854, 0.128, 11.831], [6.027, 9.98, 8.14], [9.657, 0.68, 7.82], [3.159, 6.368, 17.204], [5.428, 6.012, 7.38], [2.886, 7.628, 7.616], [1.308, 4.886, 7.902], [2.226, 3.559, 11.8], [1.529, 6.627, 10.073], [9.919, 5.189, 6.108], [6.638, 0.329, 9.375], [9.506, 5.054, 12.888], [6.574, 5.019, 8.017], [10.076, 2.051, 8.614], [5.82, 3.424, 5.693], [1.713, 1.287, 9.795], [7.116, 0.146, 12.955], [2.911, 3.496, 10.293], [3.471, 6.865, 15.642], [6.456, 7.503, 5.335], [4.238, 1.222, 9.775], [10.001, 5.2, 10.061], [7.07, 8.876, 7.549], [2.403, 6.207, 14.517], [6.831, 3.974, 10.977], [6.517, 4.806, 9.596], [9.761, 4.334, 11.43], [5.686, 1.047, 10.485], [9.99, 9.919, 12.297], [3.097, 2.569, 7.725], [2.08, 8.963, 5.53], [1.762, 10.338, 6.36], [2.645, 7.499, 6.011], [8.332, 1.097, 7.01], [2.472, 10.2, 7.804], [7.482, 9.965, 5.189], [10.321, 6.966, 8.059], [2.613, 8.858, 10.078], [4.007, 6.961, 5.322], [0.571, 5.872, 9.031], [2.385, 7.426, 12.424], [2.395, 1.121, 5.605], [9.923, 10.231, 9.114], [6.07, 2.546, 10.909], [0.201, 0.15, 6.689], [9.241, 6.435, 6.938], [7.943, 5.784, 7.629], [0.13, 1.055, 9.888], [3.154, 8.936, 8.538], [0.28, 8.695, 11.455], [2.988, 2.171, 9.327], [5.884, 4.93, 5.037], [5.684, 4.282, 22.947], [5.687, 7.782, 22.94], [8.212, 0.789, 23.141], [0.463, 7.815, 20.859], [8.209, 7.787, 23.138], [4.428, 0.782, 24.524], [5.67, 0.934, 20.815], [9.678, 4.284, 24.536], [2.958, 7.779, 23.131], [6.621, 10.172, 16.569], [4.034, 8.088, 19.693], [0.437, 0.795, 22.942], [3.012, 8.453, 15.544], [1.761, 6.015, 21.254], [4.429, 4.28, 24.529], [8.01, 2.636, 19.006], [2.631, 9.533, 19.135], [5.718, 2.534, 24.904], [9.809, 9.309, 20.299], [0.433, 4.282, 22.953], [9.678, 7.785, 24.525], [8.212, 5.902, 19.551], [0.416, 4.454, 20.818], [3.278, 2.528, 24.958], [6.445, 9.587, 21.246], [1.58, 0.829, 19.351], [0.469, 9.537, 24.887], [8.325, 2.918, 17.055], [1.846, 9.533, 23.42], [0.436, 7.781, 22.942], [2.962, 0.785, 23.133], [3.279, 9.53, 24.945], [6.816, 4.395, 19.161], [0.233, 0.596, 20.774], [5.49, 4.28, 20.765], [3.886, 9.624, 17.435], [8.528, 6.04, 24.957], [9.681, 0.786, 24.527], [5.688, 0.792, 22.945], [1.842, 2.532, 23.432], [4.954, 6.598, 15.133], [5.717, 9.533, 24.891], [1.622, 4.375, 19.2], [7.094, 6.035, 23.429], [2.865, 2.567, 19.597], [8.209, 4.286, 23.15], [6.974, 7.525, 19.232], [3.279, 6.035, 24.955], [5.721, 7.7, 20.756], [7.096, 9.537, 23.428], [1.369, 2.595, 21.213], [8.027, 6.232, 14.37], [5.104, 0.833, 17.447], [6.908, 2.561, 21.198], [4.426, 7.78, 24.519], [1.841, 6.03, 23.432], [8.53, 9.536, 24.956], [3.067, 6.122, 19.402], [0.468, 6.037, 24.903], [7.094, 2.536, 23.434], [5.262, 2.823, 16.721], [4.296, 2.55, 21.053], [9.713, 6.246, 20.867], [3.271, 2.072, 17.615], [6.906, 5.964, 21.326], [4.44, 6.016, 20.921], [4.083, 4.259, 19.218], [4.132, 0.497, 19.556], [8.53, 2.535, 24.963], [5.717, 6.034, 24.896], [0.47, 2.532, 24.906], [2.958, 4.281, 23.147], [9.277, 1.341, 19.738], [8.703, 5.137, 14.034], [8.402, 3.55, 11.074], [10.392, 2.77, 15.862], [6.268, 7.256, 12.924], [1.622, 9.48, 17.251], [8.724, 9.059, 17.79], [6.516, 1.204, 18.916], [5.161, 2.926, 13.784], [0.067, 10.072, 13.751], [6.653, 5.281, 16.506], [6.008, 10.278, 15.326], [8.586, 4.079, 14.997], [2.502, 5.06, 12.425], [2.803, 9.184, 16.663], [1.558, 7.645, 19.208], [2.411, 6.222, 13.116], [1.581, 1.19, 14.744], [7.329, 1.582, 13.526], [9.001, 6.366, 17.832], [2.802, 2.455, 12.782], [3.872, 3.003, 16.695], [3.164, 3.688, 15.831], [0.826, 5.051, 16.578], [9.123, 3.15, 15.922], [1.741, 9.506, 21.256], [9.312, 4.036, 19.742]]}, "structure_after_r2SCAN": {"cell_angstrom": [10.5, 10.5, 30.0], "elements": "Si Si O O O O O Si O O Si O O O Si O O O Si O O Si Si O O O O Si O O O O Si O Si O Si O Si O O O O O Si O Si Si Si O O Si Si O O O O O O Si O O O O O Si O Si Si O Si O O O O Hf O Hf Hf Hf O O O O O O Hf Hf Hf O O O Hf Hf Hf O O O O O Hf O O O O Hf Hf O O Hf O Hf O O O Hf Hf O O O Hf Hf O O Hf O Hf Hf O Hf O Hf O O O O O O O O O O O O O B O O Ba O Ba O Ba O Ba B O O B O B Ba O O O B O Ba B O O", "tags": "000111010100000011001001000110110001111011011111100000000101101100010110222122122112112112122112112122221111222212121212121111222122111111112222111111111111111111111111111", "positions_angstrom": [[7.484, 8.54, 6.001], [7.099, 0.85, 5.99], [1.597, 6.34, 5.659], [6.786, 9.562, 13.922], [6.436, 4.818, 12.188], [8.295, 9.631, 11.875], [4.735, 9.194, 8.668], [1.671, 7.919, 10.919], [6.748, 2.186, 5.123], [10.363, 0.737, 11.448], [2.865, 2.581, 6.126], [6.34, 3.605, 7.234], [8.898, 7.745, 6.048], [1.711, 3.65, 5.689], [1.023, 4.974, 6.3], [5.766, 0.5, 6.889], [0.612, 3.484, 11.601], [5.136, 0.562, 14.904], [5.43, 6.338, 5.765], [4.28, 2.982, 5.486], [5.844, 0.183, 11.753], [6.027, 9.98, 8.14], [9.657, 0.68, 7.82], [3.396, 6.73, 16.778], [5.428, 6.012, 7.38], [2.886, 7.628, 7.616], [1.308, 4.886, 7.902], [2.253, 3.625, 11.716], [1.607, 6.609, 9.986], [9.919, 5.189, 6.108], [6.663, 0.345, 9.343], [9.483, 5.29, 12.685], [6.574, 5.019, 8.017], [10.076, 2.051, 8.614], [5.82, 3.424, 5.693], [1.733, 1.306, 9.787], [7.233, 0.106, 12.694], [2.909, 3.551, 10.206], [3.496, 7.202, 15.216], [6.456, 7.503, 5.335], [4.247, 1.253, 9.742], [10.016, 5.222, 9.996], [7.07, 8.876, 7.549], [2.376, 6.327, 14.323], [6.922, 3.995, 10.927], [6.538, 4.87, 9.599], [9.788, 4.391, 11.37], [5.7, 1.1, 10.411], [9.928, 9.768, 12.11], [3.097, 2.569, 7.725], [2.08, 8.963, 5.53], [1.762, 10.338, 6.36], [2.645, 7.499, 6.011], [8.332, 1.097, 7.01], [2.472, 10.2, 7.804], [7.482, 9.965, 5.189], [10.321, 6.966, 8.059], [2.617, 8.905, 10.058], [4.007, 6.961, 5.322], [0.591, 5.875, 8.994], [2.462, 7.494, 12.278], [2.395, 1.121, 5.605], [9.926, 10.246, 9.129], [6.125, 2.592, 10.794], [0.201, 0.15, 6.689], [9.241, 6.435, 6.938], [7.943, 5.784, 7.629], [0.159, 1.063, 9.883], [3.154, 8.936, 8.538], [0.25, 8.589, 11.3], [2.994, 2.196, 9.306], [5.884, 4.93, 5.037], [5.963, 4.614, 22.352], [5.966, 8.115, 22.345], [8.491, 1.121, 22.546], [0.636, 8.186, 20.264], [8.488, 8.119, 22.543], [4.707, 1.114, 23.929], [5.971, 1.21, 20.232], [9.956, 4.617, 23.941], [3.237, 8.111, 22.536], [6.776, 10.12, 16.242], [4.233, 8.397, 19.185], [0.716, 1.127, 22.348], [2.896, 8.723, 15.023], [1.977, 6.343, 20.672], [4.708, 4.612, 23.935], [8.258, 2.942, 18.506], [2.818, 9.843, 18.613], [5.997, 2.866, 24.309], [10.053, 9.732, 19.82], [0.712, 4.615, 22.358], [9.957, 8.118, 23.93], [8.468, 6.239, 18.854], [0.619, 4.786, 20.236], [3.557, 2.86, 24.364], [6.753, 9.87, 20.662], [1.888, 1.192, 18.835], [0.748, 9.869, 24.292], [8.62, 3.016, 16.564], [2.125, 9.865, 22.825], [0.715, 8.113, 22.348], [3.241, 1.118, 22.539], [3.558, 9.862, 24.35], [7.088, 4.675, 18.58], [0.51, 0.938, 20.25], [5.77, 4.613, 20.186], [3.942, 9.837, 16.859], [8.807, 6.372, 24.363], [9.96, 1.118, 23.933], [5.968, 1.125, 22.35], [2.121, 2.865, 22.838], [4.918, 7.009, 14.528], [5.996, 9.866, 24.297], [1.89, 4.679, 18.671], [7.373, 6.367, 22.834], [3.095, 2.955, 19.054], [8.488, 4.618, 22.555], [6.986, 7.593, 18.486], [3.558, 6.367, 24.361], [5.985, 8.0, 20.132], [7.375, 9.869, 22.833], [1.68, 2.975, 20.671], [8.073, 6.635, 14.086], [5.356, 0.926, 17.021], [7.163, 2.907, 20.626], [4.706, 8.112, 23.924], [2.12, 6.362, 22.837], [8.81, 9.868, 24.361], [3.308, 6.49, 18.921], [0.747, 6.369, 24.309], [7.373, 2.868, 22.84], [5.596, 2.869, 16.299], [4.585, 2.84, 20.402], [9.935, 6.597, 20.215], [3.517, 2.327, 17.116], [7.201, 6.29, 20.728], [4.705, 6.334, 20.409], [4.365, 4.64, 18.631], [4.482, 0.615, 18.992], [8.809, 2.867, 24.368], [5.996, 6.366, 24.301], [0.749, 2.864, 24.312], [3.237, 4.614, 22.552], [9.56, 1.954, 19.571], [8.606, 5.447, 13.773], [8.475, 3.536, 11.003], [10.399, 3.221, 14.984], [6.242, 7.364, 12.385], [1.652, 9.947, 16.678], [9.059, 8.768, 15.796], [6.824, 1.464, 18.391], [5.343, 2.84, 13.567], [-0.234, 9.753, 13.667], [6.309, 5.584, 16.156], [6.2, 10.232, 15.002], [8.3, 4.368, 14.641], [2.534, 5.131, 12.272], [2.798, 9.512, 16.123], [1.764, 7.997, 18.633], [2.436, 6.287, 12.951], [1.291, 1.266, 14.23], [7.641, 1.499, 13.245], [9.292, 6.589, 17.13], [2.856, 2.514, 12.665], [4.237, 3.23, 16.299], [3.723, 4.16, 15.52], [0.959, 5.171, 16.266], [9.126, 3.447, 15.35], [2.032, 9.803, 20.688], [9.623, 4.441, 18.984]]}, "run_times": ["melt and quench of 2 cells with the learned potential PET-MAD, 64 runs (171 atoms): 2,115 to 7,243 s each on 4 vCPUs (AMD EPYC, Intel Xeon).", "r²SCAN relaxation, 126 runs (171 atoms): 145 to 894 s each on 16 vCPUs (AMD EPYC, Intel Xeon).", "HSE06 single point, 4 runs (171 atoms): 556 to 896 s each on 16 vCPUs (AMD EPYC, Intel Xeon)."]}